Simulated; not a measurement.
{"fragment": "BH3", "formula": "BH3", "covered_by": "B*, 18 in the cell, or 16.2 a nm²", "face": "Mo(321)", "about": "Part of a network of reactions for the thermal atomic layer deposition of Mo on itself. The slab was cut from the crystal at rev-vdW-DF2's lattice (a = 3.149 Å), and is 8.2 Å thick, with its lowest 45% of atoms held. It has narrow (110) terraces, between close-packed steps. In rev-vdW-DF2's tests of this slab with Cl, CO and an adatom, a finer k-mesh than the energies' moved an energy of adsorption by up to 0.02 eV (0.9%), a wider cell (where the site was the same) by 0.010 eV (0.5%), and more held layers by 0.007 eV (0.4%), where the percentages are of those energies' mean size.", "method": "Plane-wave PAW DFT in our DFT code. rev-vdW-DF2 made the structures and vibrations, from starts that learned potentials proposed, and r²SCAN+rVV10, optB88-vdW and RPBE are single points on those structures. optB88-vdW is close kin to rev-vdW-DF2, so their agreement shows little. RPBE has no dispersion, so it binds large fragments too weakly, to the slab and to each other. A star marks what is adsorbed. Energies are electronic, with no zero-point energy unless they say so. PET-MAD ran with D3 dispersion. The slab is Mo66, with its lowest 30 atoms held, in a cell of 1.11 nm² by 25 Å, with a dipole correction. Its k-mesh is 2×2 shifted for structures and 3×3 for energies, which are extrapolated from a Gaussian smearing of 0.2 eV. Each energy had a search for lower electronic states. rev-vdW-DF2's also tested for a magnet, and the other methods have spin only where it found one. In a bond or a structure the slab's atoms are marked (s) and the layer's (l), and z is from the slab's highest atom under the layer alone. Atoms count as bonded within 1.22 times the sum of their covalent radii plus 0.1 Å, and hollows of different stacking aren't told apart. Wavenumbers are with the slab held still, so by the reduced mass the stretch of a bond to one of its atoms is too low, by up to about half where that atom is much the lighter. The layer is held still too, so the stretch of a heavy atom's bond to one of its light atoms can be several times too low. The layer serves as the surface. Its atoms stay near their places in the lowest arrangement found in which all touch the slab, and none of the slab's moves by over about 1.8 Å. Each energy is taken against that layer alone. Whatever the equation names is added to the whole layer. Whether such a layer would form, or last at a process's temperature, isn't tested here.", "the_layer_alone_in_rev-vdW-DF2": {"copies_by_their_bonds": {"B to 3 Mo": 10, "B to 4 Mo": 6, "B to 5 Mo": 2}, "contacts_of_bonding_length_between_copies": {"B–B": 26}, "it_rebuilds_the_face": "It moves atoms of the slab by up to about 1.2 Å."}, "known_errors": ["Against 9 binding energies of H, O and small molecules on Ru, Rh and Ir, derived from measurements, the mean absolute error was 0.33 eV (29% of the mean size) in rev-vdW-DF2, 0.49 (43%) in r²SCAN+rVV10, 0.33 (29%) in optB88-vdW and 0.29 (25%) in RPBE. In rev-vdW-DF2, all of them were too strong. RPBE's error is mostly that of NH₃ and two alkanes, which it binds too weakly or not at all. In rev-vdW-DF2, 7 differences between them of over 0.2 eV (0.61 on average) were 25% off, and 100% had the right sign. So rev-vdW-DF2 missed our pass mark (0.2 eV and 25%, with differences under 50% off and 85% right in sign). Trends between faces are barely tested. No measured case had a halogen, a precursor or a large ligand, or was on Mo or a compound.", "That check is of clean faces. Among spectators only two values were checked, water's binding among O on Ru and CO's barrier to burning among O on Rh (with 0.44 of a layer, against the measured 0.5), and the mean absolute error was 0.18 eV (20% of the mean size) in rev-vdW-DF2, 0.33 (37%) in r²SCAN+rVV10, 0.18 (21%) in optB88-vdW and 0.27 (30%) in RPBE. These are too few for a pass.", "A lower arrangement may exist. A fragment that is no step's reactant has seldom had such a start.", "Of 161 random states and tops on covered faces, a search twice as long from another seed found one lower by over 0.1 eV for 29 (18%), by 1.12 eV at most, and only a higher one for 25. It found one for 1 of the 2 that had none.", "In 14 random cases with no spin in the narrower cells, VASP's r²SCAN+rVV10 gave the saddles' heights over their two ends within 0.008 eV of this program's on average (1.0% of their mean size), and 0.04 eV at worst."], "search": "The learned potential PET-MAD relaxed 32 starts, and then 16 changes to the lowest. Another learned potential relaxed the lowest again, with more starts. DFT relaxed 5 of the proposed structures.", "reaction": "BH3(g) → BH3*", "its_energy_eV": {"covered": {"rev-vdW-DF2": -2.74, "r²SCAN+rVV10": -2.85, "optB88-vdW": -2.59, "RPBE": -2.2, "range": "0.65 eV, 25% of their mean size (0.26 eV without RPBE)", "signs": "agree"}, "clean": {"rev-vdW-DF2": -2.88, "r²SCAN+rVV10": -3.12, "optB88-vdW": -2.64, "RPBE": -2.29}}, "rise_from_the_clean_face_eV": {"rev-vdW-DF2": 0.14, "r²SCAN+rVV10": 0.27, "optB88-vdW": 0.05, "RPBE": 0.09, "range": "0.22 eV, 160% of their mean size (0.22 eV without RPBE)", "signs": "agree"}, "in_rev-vdW-DF2": {"bonded": "B to 1 B and 2 Mo; H to 1 Mo (×2)", "bonded_on_the_clean_face": "B to 4 Mo; H to 1 Mo (×3)", "bonds_to_the_slab_Å": {"B1–B(l)": [1.76], "B1–Mo(s)": [2.38, 2.41], "H3–Mo(s)": [1.96], "H4–Mo(s)": [1.96]}, "own_bonds_Å": {"B1–H2": 1.21, "B1–H3": 1.28, "B1–H4": 1.28}, "bader_charge_e": -0.32, "bader_charges_e": {"B1": 1.2, "H2": -0.49, "H3": -0.52, "H4": -0.51}, "work_function_eV": {"the_layer_alone": 5.0, "with_it": 5.08}, "structure_Å": "B1 0.00 0.00 1.48; H2 0.27 0.37 2.59; H3 0.29 -1.25 1.39; H4 -1.27 0.15 1.32; Mo(s) -1.08 0.92 -0.47; Mo(s) 1.00 -1.02 -0.43; B(l) 1.01 1.06 0.49"}, "run_times": ["a search for a fragment's layers with the learned potential PET-MAD (92 atoms): 2,033 s on 16 vCPUs (AMD EPYC).", "anneals by molecular dynamics, and relaxations with a learned potential, and not DFT (84 atoms): 122 s on one shared H100.", "relaxations with a learned potential, and not DFT, 2 runs (84 to 88 atoms): 2 to 12 s each on one shared H100.", "rev-vdW-DF2 relaxation of a slab in our DFT code, 9 runs (84 to 88 atoms): 67 to 321 s each on 16 vCPUs (AMD EPYC, Intel Xeon).", "rev-vdW-DF2 single point on a slab in our DFT code, with a search for lower electronic states, 4 runs (84 to 88 atoms): 40 to 1,195 s each on 16 vCPUs (AMD EPYC, Intel Xeon).", "a search for a fragment's poses with the learned potential PET-MAD (88 atoms): 117 s on 16 vCPUs (AMD EPYC).", "r²SCAN+rVV10 single point on a slab in our DFT code, with a search for lower electronic states, 2 runs (84 to 88 atoms): 192 to 237 s each on 16 vCPUs (AMD EPYC).", "optB88-vdW single point on a slab in our DFT code, with a search for lower electronic states, 2 runs (84 to 88 atoms): 82 to 105 s each on 16 vCPUs (Intel Xeon).", "RPBE single point on a slab in our DFT code, with a search for lower electronic states, 2 runs (84 to 88 atoms): 61 to 107 s each on 16 vCPUs (Intel Xeon).", "rev-vdW-DF2 force constants of an adsorbate by finite differences in our DFT code (88 atoms): 393 s on 16 vCPUs (AMD EPYC)."]}